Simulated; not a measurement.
{"formula": "ScZr8", "space_group": "I4/mmm", "property": "relaxed structure and formation energy", "method": {"name": "r²SCAN", "program": "dft", "known_error": "On alloys and other crystals with few anions or none in our tests, it missed measured formation enthalpies by 0.05 eV per atom and volumes by 1.5% on average. Its competing phases and elements may have used any of our builds. Put on one zero, their energies agreed within 0.13 meV per atom in nine of ten, but about one magnetic run in fifty ended in another state."}, "notes": ["A learned potential took the relaxation's first steps, and DFT finished it. No distortion of lower symmetry was looked for, except any that an order of spins or orbitals brings, so the crystal may be unstable against one.", "The hull is built from a list of measured and predicted phases of these elements, in the same method. Most of those were relaxed by a learned potential and then loosely by DFT, which in a few left the potential's cell as it was.", "In our tests the cohesive energies of 22 transition metals missed by 0.4 eV per atom on average, and a compound carries its elements' errors in proportion.", "The states at the Fermi level are averaged over about 0.1 eV.", "A label such as Zr1 counts that element's sites, in the structure's order.", "The formation energy is relative to hcp Sc (ferromagnetic in r²SCAN, unlike the real metal; the moments lower that metal by about 40 meV per Sc atom) and ω-Zr (lower in r²SCAN than its usual form)."], "values": {"formation_energy_eV_per_atom": 0.068, "energy_above_hull_meV_per_atom": 88, "cohesive_energy_eV_per_atom": 5.44, "band_gap_eV": 0.0, "states_at_fermi_level_per_eV_per_atom": 1.49, "unenhanced_sommerfeld_coefficient_mJ_per_K2_per_mol_of_atoms": 3.52, "density_g_per_cm3": 6.12, "volume_Å3_per_atom": 23.38, "magnetic_order": "none", "dimensions_of_bonding": 3, "is_polar": false, "nearest_neighbours_Å": {"Zr–Zr": 3.2, "Sc–Zr": 3.21}, "neighbours": {"Sc": "12 Zr (8 at 3.21 and 4 at 3.23 Å) [cuboctahedron]", "Zr1": "10 Zr (2 at 3.20, 4 at 3.21 and 4 at 3.22 Å) and 2 Sc at 3.21 Å [cuboctahedron]", "Zr2": "11 Zr (5 at 3.20, 4 at 3.21 and 2 at 3.22 Å) and 1 Sc at 3.23 Å [cuboctahedron]"}, "lowest_mixture_of_other_formulas": [{"formula": "Zr", "share_of_atoms": 0.556}, {"formula": "ScZr3", "space_group": "P6_3/mmc", "share_of_atoms": 0.444, "formation_energy_eV_per_atom": -0.01, "structure_is_from": "the Materials Project"}], "energy_above_that_mixture_meV_per_atom": 72}, "structure": {"cell": {"a": 9.659, "c": 4.51}, "sites": [["Sc", "2a", 0, 0, 0], ["Zr", "8h", 0.3331, 0.3331, 0], ["Zr", "8i", 0.3341, 0, 0]], "relaxed_in": "r²SCAN", "before_relaxation": {"source": "a calculated one from the Alexandria database", "space_group": "I4/mmm", "cell": {"a": 9.614, "c": 4.527}, "sites": [["Sc", "2a", 0, 0, 0], ["Zr", "8h", 0.3333, 0.3333, 0], ["Zr", "8i", 0.3338, 0, 0]]}}, "notes_on_the_results": {"notes": ["The crystal lies 88 meV per atom above another structure of this formula, one built by analogy with a form of ScZr₂Zn₆, in space group P6/mmm. That structure has a formation energy of −0.020 eV per atom and 23.1 Å³ per atom, and is listed with 9 atoms in its primitive cell. On its own mesh of k-points, that structure's gap is zero in r²SCAN.", "The relaxed crystal is itself among the listed phases, one from Alexandria.", "No lower state came from starting with parallel or opposed spins."]}, "run_times": {"relaxation_and_ground_state": ["The learned potential PET-MAD, first guess at the structure, which DFT may not use (9 atoms): 11 s on 4 vCPUs (AMD EPYC).", "r²SCAN single point, 10 runs: from 10 s (9 atoms, 160 k-points, light settings) to 47 s (9 atoms, 160 k-points, spin-polarised, light settings) on 4 vCPUs (Intel Xeon), summing to 3.7 min.", "r²SCAN single point (9 atoms, 160 k-points, spin-polarised, light settings): 18 s on 16 vCPUs (Intel Xeon).", "r²SCAN relaxation (9 atoms, 180 k-points, 5 steps): 28 s on 4 vCPUs (Intel Xeon).", "r²SCAN relaxation (9 atoms, 375 k-points, 4 steps): 8 s on 16 vCPUs (AMD EPYC).", "r²SCAN single point with band energies (9 atoms, 192 k-points, bands at 129 k-points): 11 s on 16 vCPUs (Intel Xeon).", "Together these used 27 vCPU-minutes."]}}